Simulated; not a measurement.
{"formula": "Sr2MgMoO6", "space_group": "I4/m", "property": "refractive index and optical absorption", "method": {"name": "r²SCAN by independent particles, moved to HSE06's gap, without excitons, local fields, phonons or spin–orbit coupling", "program": "dft", "known_error": "In our tests on 54 crystals with direct gaps over 1.2 eV, it missed the refractive index measured below the gap by 3% on average, while Abbe numbers were about a quarter too high, and absorption near the edge was often only half the measured."}, "notes": ["The onsets share the error of HSE06's gap. In our tests on 25 oxides of early transition metals to which it gave 2 to 4 eV, HSE06 missed the measured gap, mostly an edge of absorption, by 0.4 eV on average, and was usually too wide.", "Coordinates of k are in the reciprocal axes of the conventional cell.", "The remaining notes are on the crystal's structure and ground state.", "A measured crystal that otherwise matches it is reported with a distortion to a lower symmetry, which the calculated one lacks.", "The gap in r²SCAN is typically 20 to 30% too narrow, by our tests."], "structure": {"cell": {"a": 5.559, "c": 7.96}, "sites": [["Sr", "4d", 0, 0.5, 0.25], ["Mg", "2a", 0, 0, 0], ["Mo", "2b", 0, 0, 0.5], ["O", "4e", 0, 0, 0.259], ["O", "8h", 0.2238, 0.2946, 0]], "relaxed_in": "r²SCAN", "starting_structure": "a calculated one from the Materials Project"}, "values": {"refractive_index_at_long_wavelengths": 2.16, "electronic_permittivity": 4.67, "refractive_index_at_589_nm": 2.25, "refractive_index_at_589_nm_by_polarisation": {"across c": 2.25, "along c": 2.26}, "birefringence_at_long_wavelengths": 0.003, "birefringence_at_589_nm": 0.002, "abbe_number": 16, "onset_of_direct_absorption_at_1_per_μm_eV": 3.8, "onset_above_band_gap_eV": 0.25, "onset_of_direct_absorption_at_10_per_μm_eV": 4.16, "direct_absorption_at_589_nm_per_μm": 0, "efficiency_of_an_ideal_solar_cell_0.5_μm_thick_by_direct_absorption_percent": 0.4}, "measured": ["The measured optical gap is 2.7 eV, at room temperature, from the onset of optical absorption, for the crystal whose published structure has space group P-1 (quoted by Berger and Neaton, Physical Review B, 2012).", "A measured optical gap includes the effect of vibrations, which usually narrow it, by as much as 1 eV in the widest gaps. The exciton's binding lowers it too, and only some calculations include that. It can lie above a calculated one where the gap is indirect or forbidden, or where it is read from a Tauc plot, which depends on the kind of transition that is assumed."], "ground_state": {"method": "r²SCAN", "program": "dft", "energy_above_hull_meV_per_atom": 0, "magnetic_order": "none"}, "notes_on_the_results": {"notes": ["Every transition is moved up by 0.98 eV, which makes the least direct gap 3.56 eV, as in HSE06. That is also its band gap, to within 0.02 eV.", "The transition across r²SCAN's least direct gap, at the zone-boundary point k = (0.5, 0.5, 0), is forbidden or nearly so: its Kane energy 2|p|²/m is under 0.01 eV. The first transition at that point whose mean Kane energy is 1 eV or more lies 0.72 eV higher.", "The polarisations' onsets lie close together: their spread, from where one reaches 1 per μm to where all do, is 0.01 eV.", "Up to 11 eV, the mean ε₂, smoothed, has peaks of 8.6 at 4.7 eV and 6.6 at 9.7 eV."]}, "run_times": {"this_property": ["HSE06 single point with band energies (10 atoms, 4×4×4 k-mesh, bands at 3 k-points): 13 s on 16 vCPUs (AMD EPYC).", "r²SCAN single point with independent-particle optics, 2 runs (10 atoms, 5×5×5 k-mesh): 8 s (1 k-point for the optics, 31 empty bands) and 1.8 min (44 empty bands) on 4 vCPUs (Intel Xeon).", "Together these used 11 vCPU-minutes."]}}